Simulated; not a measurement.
{"formula": "CeV3(BO3)4", "space_group": "R32", "property": "orbital make-up of the electronic states", "method": {"name": "r²SCAN+U (U = 1 eV on Ce and 1 eV on V), with Löwdin's projections of the states", "program": "dft", "known_error": "We haven't tested it with a U on an f shell, and without a U another choice of orbitals often changes a share by 10 to 60% of itself, and typically moves a centre by 0.1 eV, or by 0.3 for an early metal's d and 0.7 for a metal's p."}, "notes": ["The DFT code projects the states on free atoms' orbitals, made orthogonal by Löwdin's method, and our own script averages over energy, so counts and shares are approximate.", "A shell's centre is the mean energy of the middle 80% of its filled states, over all its element's atoms, and its marks are the means around their 10% and 90% points. Its count includes its share of the bonds, so a formally empty shell has one too.", "What a shell has below the lowest energy that is counted, as in the 2s bands of N, O and F, is left out, so its count can be short.", "Energies are from the valence-band top, and states are counted down to −12 eV. A shell may have gaps between its marks, so its centre is a mean and needn't be a level. Weight in a distant band can pull a mark far out, and the centre too.", "The U lowers the filled states of the shell that it acts on and raises the empty ones, so these figures depend on its size.", "The shares of the highest filled and the lowest empty state are means over any states that are degenerate with them. Those within 0.3 eV can differ, since a flatter band nearby can outweigh that state.", "The rest of the states lies in shells that aren't named, such as most elements' outer s, or in no orbital, as between the atoms. Most metals' empty p shells aren't projected on, so their neighbours' counts and shares take in part of that weight.", "The d shell of Ce is wide enough to take in part of the neighbours' states, so its weight in the filled states can be too high.", "These states are calculated without spin–orbit coupling, which would split Ce 4f.", "The remaining notes are on the crystal's structure and ground state.", "In our tests on oxides, the gap in r²SCAN with a U missed measured ones by 0.5 eV on average, and was about as often too wide as too narrow.", "r²SCAN+U can choose the wrong magnetic order, or give one to a crystal that really has none."], "caution": "The crystal's structure or ground state is in some doubt; see the notes after the results.", "values": {"filled_shells": {"Ce 5d": {"electrons_per_atom": 1.1, "centre_eV": -5.34, "lower_mark_eV": -7.9, "upper_mark_eV": -3.1}, "Ce 4f": {"electrons_per_atom": 1.2, "centre_eV": -0.22, "lower_mark_eV": -3.6, "upper_mark_eV": 0.0}, "V 3d": {"electrons_per_atom": 3.1, "centre_eV": -2.75, "lower_mark_eV": -7.4, "upper_mark_eV": -0.8}, "B 2p": {"electrons_per_atom": 1.0, "centre_eV": -6.82, "lower_mark_eV": -7.8, "upper_mark_eV": -4.9}, "O 2p": {"electrons_per_atom": 4.9, "centre_eV": -5.15, "lower_mark_eV": -8.2, "upper_mark_eV": -3.0}}, "shares_within_0.3_eV_of_the_valence_band_top_percent": {"Ce 4f": 98, "O 2p": 1, "V 3d": 1}, "shares_within_0.3_eV_of_the_conduction_band_bottom_percent": {"V 3d": 88, "O 2p": 9, "B 2p": 2, "the rest": 1}, "shares_of_the_highest_filled_state_percent": {"Ce 4f": 98, "O 2p": 1}, "shares_of_the_lowest_empty_state_percent": {"V 3d": 90, "O 2p": 5, "B 2p": 2, "Ce 5d": 1, "the rest": 1}}, "structure": {"cell": {"a": 9.636, "c": 7.657}, "sites": [["Ce", "3a", 0, 0, 0], ["V", "9d", 0.5536, 0, 0], ["B", "3b", 0, 0, 0.5], ["B", "9e", 0.444, 0, 0.5], ["O", "9e", 0.5877, 0, 0.5], ["O", "9e", 0.8565, 0, 0.5], ["O", "18f", 0.0269, 0.2164, 0.1864]], "relaxed_in": "r²SCAN+U (U = 1 eV on Ce and 1 eV on V)", "starting_structure": "a calculated one from the Alexandria database"}, "ground_state": {"method": "r²SCAN+U", "program": "dft", "energy_above_hull_meV_per_atom": 19, "magnetic_order": "antiferromagnetic"}, "notes_on_the_results": {"notes": ["The remaining notes are on the crystal's structure and ground state.", "The electrons with a U may settle in several states, and this is the lowest that a search found in this cell."]}, "run_times": {"this_property": ["r²SCAN+U single point with density of states (40 atoms, 4×4×4 k-mesh, 8×8×8 k-mesh for the density of states, spin-polarised): 2.4 min on 16 vCPUs (AMD EPYC)."]}}